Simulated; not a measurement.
{"formula": "Pd2AuF11", "space_group": "Ibam", "property": "Mössbauer parameters", "of": {"nucleus": "197Au"}, "method": {"name": "r²SCAN+rVV10", "program": "dft", "known_error": "Those of linear gold(I) were 11 to 38% too small, and those of square-planar gold(III) up to 1.9 mm/s off, most of all where the measured one is near zero."}, "notes": ["Spin–orbit coupling is left out, which can move the gradients at and beside Au. In our tests it moved some heavy elements' by next to nothing, and Bi's in Bi₂Se₃ by over half.", "The line was fitted to shifts from −1.47 to +2.45 mm/s, so one outside that range may be further off."], "caution": "The crystal's structure or ground state is in some doubt; see the notes after the results.", "structure": {"cell": {"a": 7.833, "b": 10.412, "c": 10.62}, "sites": [["Pd", "8j", 0.2214, 0.4044, 0], ["Au", "4a", 0, 0, 0.25], ["F", "4d", 0.5, 0, 0], ["F", "8j", 0.0676, 0.826, 0], ["F", "16k", 0.1461, 0.3016, 0.1307], ["F", "16k", 0.1891, 0.0243, 0.1312]], "relaxed_in": "r²SCAN+rVV10", "starting_structure": "a calculated one from the Alexandria database"}, "values": {"sites": {"Au": {"isomer_shift_mm_per_s": null, "quadrupole_splitting_mm_per_s": -2.97, "Vzz_1e21_V_per_m2": -27.2, "asymmetry": 0.44, "Vzz_axis": "along b"}}}, "ground_state": {"method": "r²SCAN+rVV10", "program": "dft", "energy_above_hull_meV_per_atom": 84, "magnetic_order": "none"}, "notes_on_the_results": {"notes": ["The parameters are for atoms at rest. Velocities are for the γ ray of 77.3 keV. The splitting has the sign of eQVzz, for the ground level's tabulated quadrupole moment Q of +547 mb (Stone, IAEA, INDC(NDS)-0833, 2021).", "At Au the isomer shift comes out as −1.99 mm/s.", "By Löwdin's projections in the DFT code, Au's d orbitals hold 8.85 electrons, and dxy + dx²−y² − (dxz + dyz)/2 − dz² is −0.88, with z along the axis of Vzz. These counts move charge from anions to cations, so they compare only between sites with like neighbours, and to about 0.03 electron. A positive imbalance makes Vzz more positive, but uneven p orbitals, which aren't counted, often outweigh it.", "The isomer shift is against a source in Pt, from the density at the nucleus by a straight line that is fitted to the measured shifts of 12 sites. It misses those by nearly a fifth of their range, so the shift isn't given as a value.", "The remaining notes are on the crystal's structure and ground state.", "In our tests on compounds of Rh, Ir, Pd, Pt or Au with oxygen or a halogen, so narrow a gap in r²SCAN+rVV10 was typically 45 to 65% narrower than HSE06's, which may itself be too wide."]}, "run_times": {"this_property": ["r²SCAN+rVV10 single point with electric field gradients (28 atoms, 96 k-points): 58 s on 4 vCPUs (Intel Xeon).", "r²SCAN+rVV10 single point (28 atoms, 96 k-points): 15 s on 16 vCPUs (AMD EPYC).", "Together these used 7.9 vCPU-minutes."]}}